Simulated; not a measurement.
{"series": "Co on Zn's site in ZnO, at each charge, as a scatterer of heat", "what_changes": "the charge", "about": "These values are gathered from the members' own records, and the series may have further members that aren't given here. A pair of members is compared in the methods that have both. The methods disagree on it if two put it in opposite orders, each by more than any stated margin, and it's otherwise too close to tell if one is within that margin. Signs are counted likewise. A percentage is null where the mean size is within the margin. Agreement between methods doesn't show that they're right.", "quantities": [{"quantity": "the thermal resistivity that 1e20 defects per cm³ add at 300 K, in m K/kW", "methods_and_checks": ["Each value is from VASP's force constants in that method, our T-matrix for one defect, and phono3py's Boltzmann equation, with our own sum over the three lowest branches. HSE06 and PBEsol take part of their force constants from r²SCAN, so the three aren't independent. Scattering by free carriers is left out, and for dopants that give them the measured added resistivity is typically four times r²SCAN's. For other impurities r²SCAN's is typically off by a factor of 1.6, either way. Both missed our pass mark of 1.5. Defects nearly always lower the conductivity, so the tally of signs says little here."], "members": [{"member": "a charge of +1", "r²SCAN": 2.32, "HSE06": 2.07}, {"member": "a charge of 0", "r²SCAN": 0.198, "HSE06": 0.121, "PBEsol": 0.752}], "agreement": {"all methods": {"on_each_member's_sign": {"agree": 2, "disagree": 0}, "on_each_pair's_order": {"agree": 1, "disagree": 0}}, "HSE06 against r²SCAN": {"on_each_member's_sign": {"agree": 2, "disagree": 0}, "on_each_pair's_order": {"agree": 1, "disagree": 0}, "mean_difference": -0.164, "mean_absolute_difference_as_percent_of_the_mean_size": 13.0, "mean_absolute_difference_in_changes_between_members_as_percent_of_their_mean_size": 8.2}}}, {"quantity": "the fall in the conductivity, as a mean over directions, at 300 K with 1e20 defects per cm³, in per cent", "methods_and_checks": ["Each value is from VASP's force constants in that method, our T-matrix for one defect, and phono3py's Boltzmann equation, with our own sum over the three lowest branches. HSE06 and PBEsol take part of their force constants from r²SCAN, so the three aren't independent. Scattering by free carriers is left out, and for dopants that give them the measured added resistivity is typically four times r²SCAN's. For other impurities r²SCAN's is typically off by a factor of 1.6, either way. Both missed our pass mark of 1.5. Defects nearly always lower the conductivity, so the tally of signs says little here."], "members": [{"member": "a charge of +1", "r²SCAN": 9.6, "HSE06": 9.6}, {"member": "a charge of 0", "r²SCAN": 0.9, "HSE06": 0.6, "PBEsol": 3.2}], "agreement": {"margin": 1.0, "all methods": {"on_each_member's_sign": {"agree": 1, "disagree": 0, "too_close_to_tell": 1}, "on_each_pair's_order": {"agree": 1, "disagree": 0}}, "HSE06 against r²SCAN": {"on_each_member's_sign": {"agree": 1, "disagree": 0, "too_close_to_tell": 1}, "on_each_pair's_order": {"agree": 1, "disagree": 0}, "mean_difference": -0.15, "mean_absolute_difference_as_percent_of_the_mean_size": 2.9, "mean_absolute_difference_in_changes_between_members_as_percent_of_their_mean_size": 3.4}}}, {"quantity": "the guest's mean stiffness against being moved alone, as a change in per cent from that of the atom that it replaces", "methods_and_checks": ["Each value is from VASP's force constants in that method, our T-matrix for one defect, and phono3py's Boltzmann equation, with our own sum over the three lowest branches. HSE06 and PBEsol take part of their force constants from r²SCAN, so the three aren't independent. Scattering by free carriers is left out, and for dopants that give them the measured added resistivity is typically four times r²SCAN's. For other impurities r²SCAN's is typically off by a factor of 1.6, either way. Both missed our pass mark of 1.5."], "members": [{"member": "a charge of +1", "r²SCAN": 42.0, "HSE06": 50.0}, {"member": "a charge of 0", "r²SCAN": 1.0, "HSE06": 8.0, "PBEsol": 0.0}], "agreement": {"margin": 2.0, "all methods": {"on_each_member's_sign": {"agree": 1, "disagree": 0, "too_close_to_tell": 1}, "on_each_pair's_order": {"agree": 1, "disagree": 0}}, "HSE06 against r²SCAN": {"on_each_member's_sign": {"agree": 1, "disagree": 0, "too_close_to_tell": 1}, "on_each_pair's_order": {"agree": 1, "disagree": 0}, "mean_difference": 7.5, "mean_absolute_difference_as_percent_of_the_mean_size": 34.9, "mean_absolute_difference_in_changes_between_members_as_percent_of_their_mean_size": 2.4}}}]}